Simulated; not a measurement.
{"formula": "Pr2CuO4", "space_group": "I4/mmm", "property": "electronic permittivity and Born charges", "method": {"name": "HSE06 perturbation theory, with the ions held, on the structure from r²SCAN, in its magnetic order and averaged over that order's domains", "program": "our DFT code", "known_error": "In our tests of HSE06 on 15 magnetic insulators, beside four in which it gave no value or didn't finish, the electronic permittivity was typically 6% from the measured one, and no crystal's mean error was much over 10%, except in two compounds of Eu, whose values were 20 and 51% too high, but no tested crystal had 4f in the core."}, "notes": ["The indices and the reflectance, at normal incidence, hold well below the gap and above the vibrations, and the polarisability is by Clausius and Mossotti's relation. A single permittivity is a mean over directions, and the single index and the reflectance follow from the mean electronic permittivity. The principal indices are listed lowest first, and the birefringence is their spread.", "Tensors have x along a and y in the plane of a and b, and a Born tensor is that of the atom at its site's listed position, with a row for each direction of the field. An element's sites are numbered in the structure's order.", "The structure's stability wasn't tested in HSE06.", "The remaining notes are on the crystal's structure and ground state.", "Pr is calculated as trivalent, with its 4f electrons held in the core, so their moment and levels are left out. Its PAW file is pslibrary's, regenerated with an added f projector that was set by agreement with VASP.", "Pr's filled 4f level can really lie above the anions' bands, and narrow the gap greatly.", "r²SCAN can choose the wrong magnetic order, or give one to a crystal that really has none."], "caution": "Some of these results are doubtful; see the notes after them.", "values": {"electronic_permittivity": 4.75, "refractive_index": 2.18, "principal_refractive_indices": [1.997, 2.264, 2.264], "birefringence": 0.268, "reflectance_below_the_gap": 0.137, "electronic_polarisability_Å3_per_formula_unit": 13.0, "electronic_permittivity_tensor": [[5.13, 0, 0], [0, 5.13, 0], [0, 0, 3.99]], "born_charges_e": [{"site": "Pr", "mean": 3.97, "tensor": [[3.99, 0, 0], [0, 3.99, 0], [0, 0, 3.91]]}, {"site": "Cu", "mean": 2.06, "tensor": [[2.76, 0, 0], [0, 2.76, 0], [0, 0, 0.67]]}, {"site": "O1", "mean": -2.4, "tensor": [[-2.17, 0, 0], [0, -3.06, 0], [0, 0, -1.96]]}, {"site": "O2", "mean": -2.6, "tensor": [[-2.76, 0, 0], [0, -2.76, 0], [0, 0, -2.28]]}]}, "structure": {"cell": {"a": 3.975, "c": 12.43}, "sites": [["Pr", "4e", 0, 0, 0.3514], ["Cu", "2a", 0, 0, 0], ["O", "4c", 0, 0.5, 0], ["O", "4d", 0, 0.5, 0.25]], "relaxed_in": "r²SCAN", "starting_structure": "a measured one from the Crystallography Open Database"}, "ground_state": {"method": "r²SCAN", "program": "our DFT code", "energy_above_hull_meV_per_atom": 0, "magnetic_order_without_4f_moments": "antiferromagnetic"}, "notes_on_the_results": {"notes": ["Where the gap without exact exchange is narrow or closed, as it is here, HSE06's electronic permittivity can be far off.", "The remaining notes are on the crystal's structure and ground state.", "Without a U, the gap in r²SCAN of a compound with moments on an open d shell can be several times too narrow."]}, "run_times": {"this_property": ["Our DFT code, HSE06 single point (14 atoms, 48 k-points, spin-polarised): 4.6 min on 16 vCPUs (Intel Xeon).", "Our DFT code, HSE06 DFPT permittivity and Born charges with their ground state (14 atoms, 48 k-points, spin-polarised): 16 min on 32 vCPUs (Intel Xeon).", "Together these used 9.7 vCPU-hours."]}}